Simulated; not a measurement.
{"formula": "LiH", "space_group": "Fm-3m", "property": "the optical frequencies, with the atoms that move in each", "method": {"name": "lattice dynamics at Γ, starting from the crystal as relaxed in BLYP", "program": "our DFT code", "run_in": "BLYP", "as_run": ["Our DFT code calculated the vibrations at Γ by perturbation theory in BLYP, for the relaxed crystal."], "in_general": "The harmonic frequencies at the zone centre of the primitive cell are calculated in the ground state's own method and magnetic order, for a metal or an insulator. They leave out the longitudinal shift, anharmonicity and the rest of the zone, so they can't show that a crystal is stable. Against 15 or more crystals' measurements, r²SCAN's and HSE06's highest frequency was typically 2 or 3% off, more if soft. Our DFT code gives the force constants, or VASP the forces on displaced atoms, from which our own scripts take them. The scripts impose the crystal's symmetry and the acoustic sum rule, and find the modes."}, "notes": ["Our DFT code calculated the vibrations at Γ by perturbation theory in BLYP, for the relaxed crystal."], "values": {"lowest_optical_vibration_at_Γ_in_cm⁻¹": 510, "highest_vibration_at_Γ_without_the_longitudinal_shift_in_cm⁻¹": 510}, "structure": {"cell": {"a": 4.026}, "sites": [["Li", "4a", 0, 0, 0], ["H", "4b", 0.5, 0.5, 0.5]], "relaxed_in": "BLYP", "starting_structure": "a measured one, of the deuterated compound, from the Crystallography Open Database"}, "notes_on_the_results": {"notes": ["Optical vibrations at Γ in cm⁻¹: 510 (×3). Its kinetic energy is 87% H and 13% Li. In a polar crystal these are the transverse frequencies.", "Each element's frequency in cm⁻¹, if one of its atoms moved in every primitive cell, all in step, with the other atoms held, as a root mean square over sites and directions: Li 181 and H 476. That leaves out the forces between an atom and its own copies, the nearest 2.8 Å away, so an atom that moved alone could be far faster. The root mean square of all the frequencies at Γ, with the three acoustic ones as zero, is 360 cm⁻¹."]}, "run_times": {"this_calculation": ["Our DFT code, BLYP DFPT Γ-point phonons with their ground state (2 atoms, 8×8×8 k-mesh): 1 s on 4 vCPUs (Intel Xeon)."]}}